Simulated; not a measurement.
{"formula": "YCuSnSe3", "space_group": "Cmcm", "property": "phonon spectrum", "method": {"name": "harmonic phonons by finite displacements in r²SCAN", "program": "Our DFT code for the forces and phonopy 4.13 for the interpolation, with our own scripts for the force constants and sums", "known_error": "In our tests of r²SCAN, 11 of 136 crystals with a measured structure had an imaginary mode, and in 7 crystals whose lowest mode was at 20i to 73i cm⁻¹, VASP's lay within 9 cm⁻¹ of it."}, "notes": ["The force constants are from frozen waves at 6 distinct wavevectors, on a superlattice that is at least 8 Å across.", "The LO–TO splitting is from Born charges and ε∞ found by perturbation theory in our DFT code with r²SCAN.", "The optical frequencies at Γ are without the shift of the longitudinal modes.", "The zone's boundary is listed only where a wave doubles the cell.", "The dispersion's lines are in the reciprocal axes of the conventional cell, and run from Γ up to the wave that doubles the primitive cell. A point with * is interpolated, which is least sure for the lowest branches, and can make a real mode imaginary. At ζ = 0 the longitudinal modes have their shift for that direction. On a superlattice under 10 Å across, a low mode with * can be off by half or more, as one was in our test of HfVGe.", "A negative frequency is an imaginary one.", "Wavevectors q are in the reciprocal axes of the conventional cell. After ≡ comes the shortest equivalent one.", "The values leave out spin–orbit coupling.", "The remaining notes are on the crystal's structure and ground state.", "r²SCAN puts Cu's and Ag's filled d levels too high, so such a compound's gap is typically 0.6 to 1.1 eV too narrow, and can close."], "caution": "Some of these results are doubtful; see the notes after them.", "structure": {"cell": {"a": 4.017, "b": 13.418, "c": 10.585}, "sites": [["Y", "4a", 0, 0, 0], ["Cu", "4c", 0, 0.4715, 0.25], ["Sn", "4c", 0, 0.7622, 0.25], ["Se", "4c", 0, 0.0823, 0.25], ["Se", "8f", 0, 0.3582, 0.0697]], "relaxed_in": "r²SCAN", "starting_structure": "a calculated one from the Open Quantum Materials Database"}, "values": {"has_imaginary_modes": true, "most_imaginary_frequency_cm-1": -60, "most_imaginary_at": "Γ", "highest_frequency_cm-1": 221, "optical_frequencies_at_gamma_cm-1": [-60, -52, 37, 56, 57, 60, 62, 64, 70, 73, 75, 92, 93, 99, 114, 129, 134, 141, 141, 141, 146, 147, 149, 150, 156, 168, 176, 176, 181, 182, 188, 192, 202], "highest_longitudinal_frequency_at_gamma_cm-1": 221, "frequencies_at_zone_boundary_cm-1": {"q = (0, 0, 1/2)": [-55, -55, 17, 17, 36, 36, 51, 51, 64, 64, 70, 70, 84, 84, 98, 98, 111, 111, 121, 121, 138, 138, 144, 144, 149, 149, 156, 156, 177, 177, 181, 181, 190, 190, 211, 211], "q = (1, 0, 0) ≡ (0, 1, 0)": [-51, -48, -16, 44, 44, 48, 54, 54, 62, 65, 66, 69, 78, 90, 97, 98, 103, 118, 124, 129, 139, 140, 140, 148, 148, 150, 158, 168, 168, 170, 176, 177, 178, 178, 199, 219], "q = (1, 0, 1/2) ≡ (0, 1, 1/2)": [-49, -49, 35, 35, 50, 50, 55, 55, 67, 67, 70, 70, 77, 77, 95, 95, 116, 116, 121, 121, 140, 140, 146, 146, 148, 148, 153, 153, 165, 165, 173, 173, 194, 194, 208, 208], "q = (1/2, 1/2, 0)": [16, 20, 37, 40, 61, 65, 66, 68, 76, 77, 78, 80, 82, 95, 95, 108, 118, 123, 129, 132, 135, 142, 153, 156, 158, 159, 164, 166, 169, 171, 173, 173, 176, 176, 195, 196], "q = (1/2, 1/2, 1/2)": [21, 21, 38, 38, 64, 64, 70, 70, 75, 75, 79, 79, 93, 93, 107, 107, 111, 111, 129, 129, 139, 139, 153, 153, 159, 159, 161, 161, 168, 168, 176, 176, 182, 182, 195, 195]}, "dispersion_cm-1": {"(ζ, 0, 0)": {"ζ = 0": [-52, 0, 0, 0, 37, 56, 57, 59, 60, 62, 64, 70, 73, 75, 92, 93, 99, 114, 129, 134, 141, 141, 146, 147, 148, 149, 156, 168, 176, 176, 181, 182, 188, 192, 202, 204], "ζ = 1/2*": [10, 24, 39, 39, 65, 66, 68, 69, 73, 76, 77, 78, 82, 94, 96, 108, 118, 120, 132, 132, 135, 141, 153, 155, 157, 157, 165, 168, 170, 171, 171, 173, 176, 176, 195, 196], "ζ = 1": [-51, -48, -16, 44, 44, 48, 54, 54, 62, 65, 66, 69, 78, 90, 97, 98, 103, 118, 124, 129, 139, 140, 140, 148, 148, 150, 158, 168, 168, 170, 176, 177, 178, 178, 199, 219]}, "(0, ζ, 0)": {"ζ = 0": [-60, -52, 0, 0, 0, 37, 56, 57, 62, 64, 70, 73, 75, 87, 92, 93, 114, 121, 129, 134, 141, 141, 141, 146, 147, 149, 150, 163, 168, 176, 176, 181, 182, 188, 196, 221], "ζ = 1/2*": [-54, -51, 8, 30, 40, 40, 51, 52, 62, 64, 66, 69, 82, 87, 92, 95, 116, 116, 127, 132, 139, 140, 145, 147, 148, 149, 149, 164, 167, 171, 176, 179, 180, 191, 195, 220], "ζ = 1": [-51, -48, -16, 44, 44, 48, 54, 54, 62, 65, 66, 69, 78, 90, 97, 98, 103, 118, 124, 129, 139, 140, 140, 148, 148, 150, 158, 168, 168, 170, 176, 177, 178, 178, 199, 219]}, "(0, 0, ζ)": {"ζ = 0": [-60, -52, 0, 0, 0, 46, 56, 57, 60, 62, 64, 70, 73, 90, 92, 99, 103, 114, 129, 134, 141, 141, 141, 146, 147, 150, 156, 166, 168, 176, 181, 182, 185, 192, 202, 218], "ζ = 1/4*": [-58, -52, 5, 18, 25, 40, 52, 55, 62, 63, 68, 70, 74, 90, 93, 99, 104, 116, 126, 129, 137, 140, 142, 145, 148, 150, 155, 161, 173, 177, 181, 182, 187, 192, 205, 216], "ζ = 1/2": [-55, -55, 17, 17, 36, 36, 51, 51, 64, 64, 70, 70, 84, 84, 98, 98, 111, 111, 121, 121, 138, 138, 144, 144, 149, 149, 156, 156, 177, 177, 181, 181, 190, 190, 211, 211]}}, "density_of_states": {"bin_width_cm-1": 20, "percent_of_modes": [1, 6, 9, 14, 11, 5, 11, 15, 14, 9, 2], "percent_imaginary": 1.7}, "mean_frequency_cm-1": null, "zero_point_energy_meV_per_atom": null, "vibrational_entropy_J_per_K_mol_atoms": null, "isochoric_heat_capacity_J_per_K_mol_atoms": null}, "ground_state": {"method": "r²SCAN", "program": "our DFT code", "energy_above_hull_meV_per_atom": 47, "magnetic_order": "none"}, "notes_on_the_results": {"notes": ["There are imaginary modes at 4 of the 6 wavevectors that were calculated. The lowest calculated mode is 60i cm⁻¹ at Γ. It has 74% of its kinetic energy on Sn and 20% on Se, and moves the atoms mostly along a. Sn moves furthest. So the crystal would distort at 0 K, unless zero-point motion prevents it. Heat can make such a structure stable, which harmonic phonons can't show.", "The sums over the modes don't count as values, since they need every mode to be real. With every imaginary mode, which is 1.7% of all, taken as a real one of the same size, the sums over the zone give a mean frequency of 116 cm⁻¹, a zero-point energy of 21.5 meV per atom, and at 298 K an entropy of 43.3 and a heat capacity of 24.2 J/(K·mol of atoms)."]}, "run_times": {"this_property": ["Our DFT code, r²SCAN single point (12 atoms, 96 k-points): 16 s on 4 vCPUs (AMD EPYC).", "Our DFT code, r²SCAN single point, 54 runs: from 9 s (12 atoms, 96 k-points) to 38 s (24 atoms, 48 k-points) on 16 vCPUs (AMD EPYC), summing to 21 min.", "Our DFT code, r²SCAN DFPT permittivity and Born charges with their ground state (12 atoms, 81 k-points, 192-point k-mesh for the density and further k-points of its own for the field's response): 67 s on 16 vCPUs (AMD EPYC).", "phonopy, phonon spectrum and thermal properties from given force constants (12 atoms): 6 s on 4 vCPUs (Intel Xeon).", "phonopy, phonon density of states from given force constants (12 atoms): 3 s on 4 vCPUs (Intel Xeon).", "phonopy, phonon dispersion from given force constants (12 atoms): 1 s on 4 vCPUs (Intel Xeon).", "Together these used 5.9 vCPU-hours."]}}